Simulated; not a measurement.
{"formula": "GaAs", "space_group": "F-43m", "property": "sound speeds, the Debye temperature, and rough estimates of the thermal conductivity", "method": {"name": "Christoffel's equation for sound, starting from the crystal as relaxed in r²SCAN", "program": "VASP 6.6.1", "run_in": "r²SCAN", "by_quantity": ["Debye temperature, longitudinal speed of sound, transverse speed of sound: r²SCAN, from the elastic constants"], "in_general": "The elastic constants, from strained cells in the ground state's own method, give the speeds and the Debye temperature. Cahill's model gives the conductivity of a glass, and Slack's formula a rough one for the crystal, with no scattering calculated and the anharmonicity guessed from Poisson's ratio. In our test on 51 measured crystals, with r²SCAN's elastic constants, Slack's was typically off by a factor of 2.6, either way. The ground state's own program gives the stresses. Our own scripts fit the elastic constants to them, and apply the published formulas."}, "values": {"longitudinal_sound_speed_of_a_polycrystal_in_km/s": 5.07, "shear_sound_speed_of_a_polycrystal_in_km/s": 3.01, "Debye_mean_of_the_sound_speeds_in_km/s": 3.31, "highest_sound_speed_in_any_direction_in_km/s": 5.38, "lowest_sound_speed_in_any_direction_in_km/s": 2.53, "acoustic_impedance_of_a_polycrystal_in_MRayl": 26.7, "Debye_temperature_from_the_elastic_constants_in_K": 348, "least_lattice_thermal_conductivity_at_300_K_by_Cahill's_model_in_W/(m_K)": 0.71, "lattice_thermal_conductivity_at_300_K_by_Slack's_formula_in_W/(m_K)": 30.0}, "structure": {"cell": {"a": 5.67}, "sites": [["Ga", "4a", 0, 0, 0], ["As", "4c", 0.25, 0.25, 0.25]], "relaxed_in": "r²SCAN", "starting_structure": "a measured one from the Crystallography Open Database"}, "notes_on_the_results": {"notes": ["Sound, from the elastic constants by VASP's r²SCAN: in a polycrystal 5.07 km/s lengthwise and 3.01 in shear, from a bulk modulus of 71.8 GPa, a shear modulus of 47.8 GPa and a density of 5.27 g/cm³. Its acoustic impedance is 26.7 MRayl.", "The three waves' speeds in km/s are 4.70, 3.39 and 3.39 along a. Over all directions they range from 2.53 to 5.38.", "Debye temperature: 348 K, from a mean speed of 3.31 km/s, which is over the single crystal's directions and weights the slowest waves most.", "Cahill's model gives 0.71 W/(m K) at 300 K for the conductivity that its lattice would have as a glass, which is roughly the least that it could have.", "Slack's formula gives 30 W/(m K) at 300 K, for 2 atoms in the primitive cell and a Grüneisen parameter of 1.40, which is only guessed from Poisson's ratio, 0.23. No scattering of phonons was calculated."]}, "run_times": {"this_calculation": ["The learned potential PET-OMat, finite-difference Hessian to precondition DFT's relaxation, 2 runs (2 atoms): 10 to 12 s each on 4 vCPUs (AMD EPYC).", "VASP, r²SCAN relaxation in a fixed cell for the elastic constants, 2 runs (2 atoms, 10×10×10 k-mesh, 2 steps): 48 to 69 s each on 16 vCPUs (AMD EPYC).", "Together these used 33 vCPU-minutes."]}}